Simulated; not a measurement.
{"formula": "Na2AgCeBr6", "space_group": "C2", "property": "electric field gradients and quadrupole couplings", "method": {"name": "r²SCAN+U (U = 1 eV on Ce)", "program": "dft", "known_error": "In our tests on 74 crystals, none a known magnet or with a U, 83 quadrupole couplings lay typically 10% from the measured ones, but small ones can be far off, and in four salts with nearly degenerate d orbitals Fe's Mössbauer splittings were mostly 1.6 to 3 times too large."}, "notes": ["The gradients are for atoms at rest. Vzz is the tensor's principal value of largest size. A coupling is the size of eQVzz/h, for the isotope's tabulated quadrupole moment Q (Stone, IAEA, INDC(NDS)-0833, 2021). A site's number counts its element's sites in the structure's order.", "Spin–orbit coupling is left out, which can move the gradients at and beside Ce. In our tests it moved some heavy elements' by next to nothing, and Bi's in Bi₂Se₃ by over half.", "The gradients are those of the magnetic state, whose order, uneven filling of the orbitals or slight distortion can give a site a gradient or an asymmetry that the structure's symmetry forbids. Where it makes a site's atoms differ, the largest is given. An NQR line leaves out the hyperfine field of that order, which would split it.", "The remaining notes are on the crystal's structure and ground state.", "In our tests on UO₂, CeO₂ and CeF₃, the gap in r²SCAN+U was about 1 to 3 eV too narrow (against the measured gaps in Chen and Kaltsoyannis, J. Phys. Chem. C 126, 11426, 2022; Lukens et al., Chemical Science, 2023; and Itoh et al., Journal of Luminescence, 2009).", "r²SCAN+U can choose the wrong magnetic order, or give one to a crystal that really has none."], "caution": "Some of these results are doubtful; see the notes after them.", "values": {"sites": {"Na1": {"Vzz_1e21_V_per_m2": -0.21, "asymmetry": 0.71, "isotope": "23Na", "quadrupole_coupling_size_MHz": 0.536, "highest_NQR_line_MHz": 0.29}, "Na2": {"Vzz_1e21_V_per_m2": 0.58, "asymmetry": 0.08, "isotope": "23Na", "quadrupole_coupling_size_MHz": 1.47, "highest_NQR_line_MHz": 0.734}, "Ag": {"Vzz_1e21_V_per_m2": -2.7, "asymmetry": 0.13}, "Ce": {"Vzz_1e21_V_per_m2": null}, "Br1": {"Vzz_1e21_V_per_m2": 8.31, "asymmetry": 0.98, "isotope": "79Br", "quadrupole_coupling_size_MHz": 62.0, "highest_NQR_line_MHz": 35.6}, "Br2": {"Vzz_1e21_V_per_m2": 11.0, "asymmetry": 0.15, "Vzz_axis": "along its bonds to Ag and Ce", "isotope": "79Br", "quadrupole_coupling_size_MHz": 82.4, "highest_NQR_line_MHz": 41.4}, "Br3": {"Vzz_1e21_V_per_m2": 6.13, "asymmetry": 0.96, "Vzz_axis": "along its bonds to Ag and Na", "isotope": "79Br", "quadrupole_coupling_size_MHz": 45.8, "highest_NQR_line_MHz": 26.2}}}, "structure": {"cell": {"a": 7.485, "b": 12.823, "c": 6.969, "beta": 110.56}, "sites": [["Na", "2a", 0, 0, 0], ["Na", "2a", 0, 0.3332, 0], ["Ag", "2b", 0, 0.8311, 0.5], ["Ce", "2a", 0, 0.662, 0], ["Br", "4c", 0.2332, 0.8294, 0.2542], ["Br", "4c", 0.25, 0.4974, 0.2442], ["Br", "4c", 0.2531, 0.1704, 0.2447]], "relaxed_in": "r²SCAN+U (U = 1 eV on Ce)", "starting_structure": "a calculated one, made by putting other elements into a structure from the Materials Project or the Crystallography Open Database and relaxing it with the learned potential PET-OMat"}, "ground_state": {"method": "r²SCAN+U", "program": "dft", "energy_above_hull_meV_per_atom": 25, "magnetic_order": "ferromagnetic", "kind_of_order_is_decided_in_this_method": false}, "notes_on_the_results": {"notes": ["In 10²¹ V/m², Vzz comes out as +3.18 (asymmetry 0.38) at Ce. That isn't given as a value, since the f shell may be partly filled, and this calculation can't be relied on for which of its orbitals are filled.", "By Löwdin's projections, Br1's p orbital along the axis of Vzz holds 1.83 electrons, and the two across it 1.85 each on average; Br2's p orbital along the axis of Vzz holds 1.77 electrons, and the two across it 1.89 each on average; Br3's p orbital along the axis of Vzz holds 1.84 electrons, and the two across it 1.85 each on average. These counts move charge from anions to cations, so they compare only between sites with like neighbours, and to about 0.03 electron. In our tests an imbalance of under 0.2 electron followed the gradient poorly.", "Where the asymmetry is near 1, Vzz's sign and axis say little.", "The remaining notes are on the crystal's structure and ground state.", "The magnetic order is undecided, since the lowest states are too close to rank with confidence.", "The electrons with a U may settle in several states, and this is the lowest that a search found in this cell."]}, "run_times": {"this_property": ["r²SCAN+U single point with electric field gradients (10 atoms, 160 k-points, spin-polarised): 60 s on 16 vCPUs (Intel Xeon).", "r²SCAN+U single point (10 atoms, 160 k-points, spin-polarised): 2.0 min on 16 vCPUs (Intel Xeon).", "Together these used 48 vCPU-minutes."]}}